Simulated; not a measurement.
{"formula": "Cu6GeWS8", "space_group": "P6_3mc", "property": "Raman spectrum", "method": {"name": "harmonic modes at Γ, from force constants, Born charges and Raman tensors by perturbation theory in r²SCAN, with Placzek's formula for a powder's areas at 532 nm and 300 K, off resonance", "program": "The DFT code, with our own scripts for the modes, their symmetries and their areas", "known_error": "In our tests on 40 insulators, half of 110 measured Raman lines were met within 1.4%, and nine in ten within 7%; the line of largest area was the one that is measured strongest in 8 of 10 crystals (whose spectra we took from memory), and no efficiency was set against a measured one."}, "notes": ["Strongest means of largest area. Widths aren't calculated, and a narrow line may stand taller.", "Only a few kinds of bond are examined in naming a mode's motion, so it may also stretch others.", "Polar modes are given at their transverse frequencies, with only the Raman area that is scattered within about 15 cm⁻¹ of those. Their longitudinal and oblique waves scatter at other frequencies, and are left out of the lines, the total and the shares.", "The values leave out spin–orbit coupling.", "The remaining notes are on the crystal's structure and ground state.", "r²SCAN puts Cu's and Ag's filled d levels too high, so such a compound's gap is typically 0.6 to 1.1 eV too narrow, and can close."], "caution": "Some of these results are doubtful; see the notes after them.", "structure": {"cell": {"a": 7.516, "c": 12.354}, "sites": [["Cu", "6c", 0.1615, 0.8385, 0], ["Cu", "6c", 0.4968, 0.5032, 0.2487], ["Ge", "2a", 0, 0, 0.2471], ["W", "2b", "1/3", "2/3", 0.8762], ["S", "2a", 0, 0, 0.429], ["S", "2b", "1/3", "2/3", 0.6938], ["S", "6c", 0.164, 0.836, 0.1851], ["S", "6c", 0.4969, 0.5031, 0.9363]], "relaxed_in": "r²SCAN", "starting_structure": "a measured one from the Crystallography Open Database"}, "values": {"lines_allowed_by_symmetry": 42, "strongest_line_cm-1": 336, "strongest_line_percent_of_area": 43, "strongest_line_efficiency_1e-9_per_cm_per_sr": 7100, "total_efficiency_1e-9_per_cm_per_sr": 17000, "lines": [{"frequency_cm-1": 40, "symmetry": "E2", "area_percent_of_strongest": null, "kinetic_energy_and_motion": "Cu 47%, S 25%, W 23%"}, {"frequency_cm-1": 58, "symmetry": "E2", "area_percent_of_strongest": "<1", "kinetic_energy_and_motion": "Cu 72%, S 25%"}, {"frequency_cm-1": 71, "symmetry": "E1", "area_percent_of_strongest": "<1", "kinetic_energy_and_motion": "Cu 71%, S 20%"}, {"frequency_cm-1": 78, "symmetry": "E1", "area_percent_of_strongest": "<1", "kinetic_energy_and_motion": "Cu 63%, S 18%"}, {"frequency_cm-1": 84, "symmetry": "E2", "area_percent_of_strongest": 3, "kinetic_energy_and_motion": "Cu 42%, Ge 29%, S 21%"}, {"frequency_cm-1": 91, "symmetry": "E2", "area_percent_of_strongest": "<1", "kinetic_energy_and_motion": "Cu 85%"}, {"frequency_cm-1": 98, "symmetry": "E1", "area_percent_of_strongest": "<1", "kinetic_energy_and_motion": "Cu 77%, S 16%"}, {"frequency_cm-1": 99, "symmetry": "A1", "area_percent_of_strongest": 3, "kinetic_energy_and_motion": "Cu 41%, Ge 22%, S 19%"}, {"frequency_cm-1": 120, "symmetry": "E1", "area_percent_of_strongest": "<1", "kinetic_energy_and_motion": "Cu 68%, S 18%"}, {"frequency_cm-1": 121, "symmetry": "E2", "area_percent_of_strongest": "<1", "kinetic_energy_and_motion": "Cu 82%"}, {"frequency_cm-1": 125, "symmetry": "E2", "area_percent_of_strongest": "<1", "kinetic_energy_and_motion": "Cu 86%"}, {"frequency_cm-1": 129, "symmetry": "E1", "area_percent_of_strongest": "<1", "kinetic_energy_and_motion": "Cu 89%"}, {"frequency_cm-1": 129, "symmetry": "A1", "area_percent_of_strongest": "<1", "kinetic_energy_and_motion": "Cu 85%"}, {"frequency_cm-1": 151, "symmetry": "E2", "area_percent_of_strongest": 1, "kinetic_energy_and_motion": "Cu 41%, W 30%, S 17%"}, {"frequency_cm-1": 155, "symmetry": "A1", "area_percent_of_strongest": 1, "kinetic_energy_and_motion": "Cu 49%, W 25%"}, {"frequency_cm-1": 155, "symmetry": "E1", "area_percent_of_strongest": 2, "kinetic_energy_and_motion": "Cu 48%, W 37%, S 15%"}, {"frequency_cm-1": 165, "symmetry": "E1", "area_percent_of_strongest": "<1", "kinetic_energy_and_motion": "Cu 65%, Ge 21%"}, {"frequency_cm-1": 169, "symmetry": "A1", "area_percent_of_strongest": 4, "kinetic_energy_and_motion": "Cu 99%"}, {"frequency_cm-1": 176, "symmetry": "E2", "area_percent_of_strongest": 1, "kinetic_energy_and_motion": "Cu 66%, Ge 17%"}, {"frequency_cm-1": 185, "symmetry": "A1", "area_percent_of_strongest": "<1", "kinetic_energy_and_motion": "Cu 62%, Ge 26%"}, {"frequency_cm-1": 239, "symmetry": "E2", "area_percent_of_strongest": "<1", "kinetic_energy_and_motion": "S 79%, Cu 21%"}, {"frequency_cm-1": 240, "symmetry": "E1", "area_percent_of_strongest": "<1", "kinetic_energy_and_motion": "S 82%, Cu 18%"}, {"frequency_cm-1": 257, "symmetry": "E2", "area_percent_of_strongest": "<1", "kinetic_energy_and_motion": "S 82%, Cu 18%"}, {"frequency_cm-1": 258, "symmetry": "E1", "area_percent_of_strongest": "<1", "kinetic_energy_and_motion": "S 81%, Cu 18%"}, {"frequency_cm-1": 260, "symmetry": "E1", "area_percent_of_strongest": 2, "kinetic_energy_and_motion": "S 82%, Cu 17%"}, {"frequency_cm-1": 262, "symmetry": "A1", "area_percent_of_strongest": 2, "kinetic_energy_and_motion": "S 82%"}, {"frequency_cm-1": 262, "symmetry": "E2", "area_percent_of_strongest": 5, "kinetic_energy_and_motion": "S 83%, Cu 15%"}, {"frequency_cm-1": 281, "symmetry": "E1", "area_percent_of_strongest": 2, "kinetic_energy_and_motion": "S 91%"}, {"frequency_cm-1": 283, "symmetry": "E2", "area_percent_of_strongest": "<1", "kinetic_energy_and_motion": "S 81%, Cu 18%"}, {"frequency_cm-1": 295, "symmetry": "A1", "area_percent_of_strongest": 25, "kinetic_energy_and_motion": "S 90%"}, {"frequency_cm-1": 296, "symmetry": "E2", "area_percent_of_strongest": 8, "kinetic_energy_and_motion": "S 96%"}, {"frequency_cm-1": 298, "symmetry": "E1", "area_percent_of_strongest": 7, "kinetic_energy_and_motion": "S 97%"}, {"frequency_cm-1": 309, "symmetry": "E2", "area_percent_of_strongest": 8, "kinetic_energy_and_motion": "S 96%"}, {"frequency_cm-1": 310, "symmetry": "E1", "area_percent_of_strongest": 9, "kinetic_energy_and_motion": "S 85%"}, {"frequency_cm-1": 336, "symmetry": "A1", "area_percent_of_strongest": 100, "kinetic_energy_and_motion": "S 99%; stretches Ge–S"}, {"frequency_cm-1": 345, "symmetry": "E1", "area_percent_of_strongest": 4, "kinetic_energy_and_motion": "S 70%, Ge 30%; stretches Ge–S"}, {"frequency_cm-1": 346, "symmetry": "E2", "area_percent_of_strongest": 7, "kinetic_energy_and_motion": "S 68%, Ge 32%; stretches Ge–S"}, {"frequency_cm-1": 377, "symmetry": "A1", "area_percent_of_strongest": 7, "kinetic_energy_and_motion": "S 75%, Ge 24%; stretches Ge–S"}, {"frequency_cm-1": 427, "symmetry": "E1", "area_percent_of_strongest": "<1", "kinetic_energy_and_motion": "S 81%, W 17%; stretches W–S"}, {"frequency_cm-1": 427, "symmetry": "E2", "area_percent_of_strongest": "<1", "kinetic_energy_and_motion": "S 81%, W 17%; stretches W–S"}, {"frequency_cm-1": 428, "symmetry": "A1", "area_percent_of_strongest": "<1", "kinetic_energy_and_motion": "S 81%, W 17%; stretches W–S"}, {"frequency_cm-1": 441, "symmetry": "A1", "area_percent_of_strongest": 29, "kinetic_energy_and_motion": "S 99%; stretches W–S"}], "optical_modes_by_where_symmetry_allows_them": {"Raman": "16E2", "Raman and infrared": "11A1 + 15E1", "neither Raman nor infrared": "4A2 + 12B1 + 4B2"}, "mean_electronic_permittivity": 7.17}, "ground_state": {"method": "r²SCAN", "program": "dft", "energy_above_hull_meV_per_atom": 0, "magnetic_order": "none"}, "notes_on_the_results": {"notes": ["Its lines under 50 cm⁻¹ aren't counted among the strongest, in the shares or in the efficiencies. They lie close to the laser's own line, and their areas go nearly as the inverse square of an unsure frequency. As calculated, and in percent of the strongest line above 50 cm⁻¹, the area is under 1 at 40 cm⁻¹.", "In the vibration at 336 cm⁻¹, with the largest move of an atom taken as 0.1 Å, the first-order changes of length include +0.08 to +0.10 Å for Ge–S (2.25 to 2.27 Å long, and changing most at 2.27) and −0.06 to +0.02 Å for Cu–S (2.28 to 2.32 Å long, and changing most at 2.29).", "For the three strongest lines above 50 cm⁻¹, the sites with at least 15% of the kinetic energy are: S3 (75%) and S1 (21%) in the A1 line at 336 cm⁻¹; S4 (75%) and S2 (24%) in the A1 line at 441 cm⁻¹; S3 (75%) in the A1 line at 295 cm⁻¹. An element's sites are numbered in the structure's order.", "With a least direct gap of only 1.19 eV in r²SCAN, the Raman strengths are rough, and in our test a gap of 1.2 eV gave ZnO the wrong strongest line. They grow fast as a gap narrows, so any error in the gap shows in them, and a laser of 2.33 eV that is near the real gap, or above it, gives other strengths, by resonance.", "A separate calculation of its harmonic spectrum, by frozen waves, found no imaginary mode at its own wavevectors."]}, "run_times": {"this_property": ["r²SCAN DFPT Γ-point phonons, permittivity and Born charges with their ground state (32 atoms, 48 k-points, further k-points of its own for the field's response): 6.5 min on 16 vCPUs (Intel Xeon).", "r²SCAN DFPT Raman tensors and χ⁽²⁾ with their ground state (32 atoms, 18 k-points, 144-point k-mesh for the density and further k-points of its own for the field's response): 17 min on 16 vCPUs (Intel Xeon).", "Together these used 6.2 vCPU-hours."]}}